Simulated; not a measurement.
{"formula": "C14H24Cu2O18", "space_group": "P-1", "property": "effective masses", "method": {"name": "r²SCAN+rVV10 without spin–orbit coupling or phonons, as the bare bands' conductivity masses, averaged over each edge's carriers at 300 K", "program": "The DFT code and BoltzTraP2 26.3.1", "known_error": "We have no test on magnets or on bands as narrow as its electrons' and holes', whose masses depend strongly on the functional, and whose real carriers often hop as small polarons."}, "notes": ["A carrier's mass is the harmonic mean over directions.", "The distance to the next band is the least at one k-point, among the states within 0.1 eV of the edge.", "A density-of-states mass is that of one band with both spins which would hold as many carriers.", "The moments are held in their order, which a real crystal may have lost at 300 K. Another order, even of nearly the same energy, can halve or double a heavy mass.", "Values are capped at 50 mₑ. A heavier mass is only rough, and the interpolation's noise can make it far too light.", "Coordinates of k are in the reciprocal axes of the conventional cell.", "The remaining notes are on the crystal's structure and ground state.", "r²SCAN binds monovalent Cu in oxides too weakly against divalent Cu and the metal, by about 0.1 eV for each Cu atom in our test against measurement. So it makes Cu₂O unstable against CuO and Cu, though the real one is stable.", "Without a U, the gap in r²SCAN+rVV10 of a compound with moments on an open d shell can be several times too narrow.", "r²SCAN+rVV10 can choose the wrong magnetic order, or give one to a crystal that really has none."], "caution": "Some of these results are doubtful; see the notes after them.", "structure": {"cell": {"a": 6.442, "b": 9.152, "c": 10.871, "alpha": 62.64, "beta": 73.36, "gamma": 65.07}, "sites": [["Cu", "2i", 0.0615, 0.2716, 0.0782], ["H", "2i", 0.0855, 0.9616, 0.7306], ["H", "2i", 0.176, 0.9625, 0.2168], ["H", "2i", 0.2402, 0.1186, 0.7502], ["H", "2i", 0.2705, 0.6254, 0.6642], ["H", "2i", 0.3097, 0.6301, 0.012], ["H", "2i", 0.3516, 0.1237, 0.5979], ["H", "2i", 0.3714, 0.5759, 0.8852], ["H", "2i", 0.3861, 0.3286, 0.3398], ["H", "2i", 0.3677, 0.7483, 0.411], ["H", "2i", 0.4665, 0.112, 0.161], ["H", "2i", 0.491, 0.1887, 0.9933], ["H", "2i", 0.5223, 0.1352, 0.3672], ["C", "2i", 0.0262, 0.5377, 0.4259], ["C", "2i", 0.0834, 0.3809, 0.8101], ["C", "2i", 0.0767, 0.4889, 0.6586], ["C", "2i", 0.1817, 0.6334, 0.3695], ["C", "2i", 0.1989, 0.6021, 0.599], ["C", "2i", 0.2531, 0.6731, 0.4546], ["C", "2i", 0.3039, 0.669, 0.2246], ["O", "2i", 0.0725, 0.4538, 0.8891], ["O", "2i", 0.061, 0.0602, 0.2445], ["O", "2i", 0.1091, 0.2221, 0.8568], ["O", "2i", 0.2682, 0.669, 0.9182], ["O", "2i", 0.3264, 0.0446, 0.6952], ["O", "2i", 0.4471, 0.2157, 0.414], ["O", "2i", 0.3898, 0.2023, 0.079], ["O", "2i", 0.3671, 0.5482, 0.1804], ["O", "2i", 0.3505, 0.8079, 0.1584]], "relaxed_in": "r²SCAN+rVV10", "starting_structure": "a measured one from the Crystallography Open Database"}, "values": {"electron_mass_mₑ": 18, "electron_masses_by_direction_mₑ": {"at 2° from a": 6.6, "at 14° from the normal to the ac plane": "over 50", "at 9° from the normal to the ab plane": "over 50"}, "electron_density_of_states_mass_mₑ": 9.2, "effective_density_of_conduction_states_at_300_K_per_cm3": 7e+20, "conduction_bottom_at": "zone-boundary point k = (0, 0.5, 0.5)", "distance_to_the_next_conduction_band_of_its_spin_eV": 0.0, "distance_to_the_conduction_bottom_of_the_other_spin_eV": 0.92, "hole_mass_mₑ": 36, "hole_masses_by_direction_mₑ": {"at 9° from c": 21, "at 26° from a": 37, "at 8° from the normal to the ac plane": "over 50"}, "hole_density_of_states_mass_mₑ": 10, "effective_density_of_valence_states_at_300_K_per_cm3": 8.2e+20, "valence_top_at": "zone-boundary point k = (0.5, 0, 0)", "distance_to_the_next_valence_band_of_its_spin_eV": 0.15, "distance_to_the_valence_top_of_the_other_spin_eV": 0.05}, "ground_state": {"method": "r²SCAN+rVV10", "program": "dft", "energy_above_hull_meV_per_atom": 106, "magnetic_order": "ferromagnetic", "kind_of_order_is_decided_in_this_method": false}, "notes_on_the_results": {"notes": ["Electrons, whose edge lies at the zone-boundary point k = (0, 0.5, 0.5): 6.64 mₑ at 2° from a, 100 at 14° from the normal to the ac plane and 170 at 9° from the normal to the ab plane, with a harmonic mean of 18.1. Their density-of-states mass, that of one band with both spins which would hold as many carriers as all their valleys do, is 9.19 mₑ. At the edge's own wavevector, the next band of its spin lies 0.03 eV higher. Among the states within 0.1 eV of the edge, that vertical distance falls to zero. The other spin's edge lies about 0.92 eV higher.", "Holes, whose edge lies at the zone-boundary point k = (0.5, 0, 0): 21.1 mₑ at 9° from c, 37.1 at 26° from a and 130 at 8° from the normal to the ac plane, with a harmonic mean of 36.5. Their density-of-states mass, that of one band with both spins which would hold as many carriers as all their valleys do, is 10.2 mₑ. At the edge's own wavevector, the next band of its spin lies 0.18 eV lower. Among the states within 0.1 eV of the edge, that vertical distance falls to about 0.15 eV. The other spin's edge lies about 0.05 eV lower.", "HSE06 puts the conduction bottom at zone-boundary point k = (0, 0, 0.5), so the electrons' masses may differ from these.", "HSE06 puts the valence top at zone-boundary point k = (0.5, 0, 0.5), so the holes' masses may differ from these.", "The gap of these bands, 1.83 eV, is well under HSE06's, 3.51, but HSE06 can overstate the gaps of such compounds, so either may be the nearer.", "The remaining notes are on the crystal's structure and ground state.", "The crystal's relaxation moved far from the starting structure.", "Its volume ends 9% smaller and its cell's b ends 13% longer than in the measured structure from which it began. The calculation leaves out thermal and zero-point expansion.", "The magnetic order is undecided, since the lowest states are too close to rank with confidence.", "The gap depends on the order: in r²SCAN+rVV10 and on the same k-points, another state, with opposed spins and no net moment, has a gap that is 0.07 eV wider."]}, "run_times": {"this_property": ["r²SCAN+rVV10 single point with band energies, 5 runs (58 atoms, 96 k-points, spin-polarised): from 39 s (bands at 2 k-points) to 2.4 min (bands at 320 k-points) on 16 vCPUs (AMD EPYC), summing to 8.3 min.", "BoltzTraP2, band interpolation and Boltzmann transport (58 atoms, 9 bands, 323 irreducible k-points): 3 s on 4 vCPUs (Intel Xeon).", "Together these used 2.2 vCPU-hours."]}}